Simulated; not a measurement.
{"formula": "BaCN2", "space_group": "R-3m", "property": "relaxed structure and formation energy", "method": {"name": "r²SCAN", "program": "dft", "known_error": "On compounds other than oxides and halides in our tests, it missed measured formation enthalpies by 0.06 eV per atom and volumes by 1.6% on average. Its competing phases and elements may have used one too. Put on one zero, their energies agreed within 0.13 meV per atom in nine of ten, but about one magnetic run in fifty ended in another state."}, "notes": ["A learned potential took the relaxation's first steps, and DFT finished it. No distortion of lower symmetry was looked for, except any that an order of spins or orbitals brings, so the crystal may be unstable against one.", "The hull is built from a list of measured and predicted phases of these elements, in the same method. Most of those were relaxed by a learned potential and then loosely by DFT, which in a few left the potential's cell as it was.", "The formation energy is relative to bcc Ba, graphite and N₂ molecules.", "The relaxed crystal is itself among the listed phases, one from the Materials Project.", "The gap in r²SCAN is typically 20 to 30% too narrow, by our tests."], "values": {"formation_energy_eV_per_atom": -0.93, "energy_above_hull_meV_per_atom": 10, "cohesive_energy_eV_per_atom": 5.74, "band_gap_eV": 3.19, "gap_is_direct": false, "least_direct_gap_eV": 4.19, "density_g_per_cm3": 3.6, "volume_Å3_per_atom": 20.47, "magnetic_order": "none", "dimensions_of_bonding": 3, "is_polar": false, "nearest_neighbours_Å": {"C–N": 1.23, "Ba–N": 2.81}, "neighbours": {"Ba": "6 N at 2.81 Å [BaN₆ octahedron, angles 80 to 100°]", "C": "2 N at 1.23 Å (180° apart)", "N": "1 C at 1.23 Å and 3 Ba at 2.81 Å"}, "lowest_mixture_of_other_formulas": [{"formula": "BaN2", "space_group": "C2/c", "share_of_atoms": 0.75, "formation_energy_eV_per_atom": -0.68, "structure_is_from": "the Materials Project"}, {"formula": "C", "share_of_atoms": 0.25}], "energy_above_that_mixture_meV_per_atom": -420}, "measured": ["Measured on BaCN2 (orthorhombic, Pn21a or Pnma): density 3.11 g/cm³ (single crystal, X-ray density, X-ray diffraction).", "Measured on BaCN2 (phase not stated): formation enthalpy -63.6 kcal/mol (298 K).", "Measured on BaCN2 (phase not stated): formation enthalpy -0.692 eV/atom (298 K)."], "structure": {"cell": {"a": 4.304, "c": 15.31}, "sites": [["Ba", "3a", 0, 0, 0], ["C", "3b", 0, 0, 0.5], ["N", "6c", 0, 0, 0.4195]], "relaxed_in": "r²SCAN", "before_relaxation": {"source": "a calculated one from the Materials Project", "space_group": "R-3m", "cell": {"a": 4.32, "c": 15.412}, "sites": [["Ba", "3a", 0, 0, 0], ["C", "3b", 0, 0, 0.5], ["N", "6c", 0, 0, 0.4199]]}}, "notes_on_the_results": {"notes": ["Through its 6 N, Ba shares edges with 6 Ba. That count leaves out C.", "The crystal lies 10 meV per atom above another structure of this formula, one from our own calculations in space group I4/mcm. That structure has a formation energy of −0.941 eV per atom and 16.4 Å³ per atom, and is listed with 8 atoms in its primitive cell. On its own mesh of k-points, that structure's gap is 3.0 eV in r²SCAN.", "No moments survive from a start with parallel spins.", "The band gap is indirect, from the zone-boundary point k = (0, 0, 1.5) to Γ. The least direct gap lies at a point near k = (0.02, 0.02, 0.33). Here k is in the reciprocal axes of the conventional cell."]}, "run_times": {"relaxation_and_ground_state": ["The learned potential PET-MAD, first guess at the structure, which DFT may not use (4 atoms): 12 s on 4 vCPUs (AMD EPYC).", "r²SCAN single point, 2 runs (4 atoms): 6 s (128 k-points, spin-polarised) and 8 s (675 k-points) on 4 vCPUs (AMD EPYC).", "r²SCAN relaxation (4 atoms, 128 k-points, 5 steps): 10 s on 4 vCPUs (AMD EPYC).", "r²SCAN single point with band energies, 3 runs (4 atoms, 128 k-points): from 6 s (bands at 12 k-points) to 8 s (bands at 48 k-points) on 4 vCPUs (AMD EPYC), summing to 22 s.", "Together these used 3.9 vCPU-minutes."]}}